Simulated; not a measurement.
{"film": "amorphous In–Ga–Zn oxide (In:Ga:Zn = 2:1:2)", "defect": "an oxygen vacancy", "method": "Plane-wave PAW DFT in VASP 6.6.1, with the potentials In_d, Ga_d_GW, Zn, O and H, at 450 eV, in a periodic amorphous cell of about 72 metal atoms, made self-consistent at the one k-point (¼, ¼, ¼). Each run begins with a rough one in PBEsol, which in a charged cell gives a BRMIX warning, as it starts from neutral atoms. Every run is a single point at a structure that r²SCAN relaxed in our DFT code, in a cell that a learned potential had quenched. A defect's structure is a minimum from a search about one site. It needn't be the lowest there, nor its charge the stable one. The cell has one defect for about 100 O, and a uniform background cancels any charge. Its O are matched to the perfect film's by the least movement, which also names any vacant site, and a distance from the defect is from the nearest of that site and its H. The O K edge is the absorption of X-rays by one O's 1s electron, in the dipole approximation, as the mean of three polarisations. The cell is made self-consistent, without spin, with a whole 1s electron or half of one taken from that O and from the cell, in the meta-GGA r²SCAN or LAK. With that density held, the empty levels are found at four special k-points. A line's energy is its level, plus the cost in total energy of the whole hole in the same functional, plus one constant for each method, which puts crystalline ZnO's highest peak at 537.6 eV, the median of seven published spectra, which span 1.1 eV. Lines are Gaussians, 1 eV wide at half height, and there are no vibrations or excitations of a second electron. Everything is for 528 to 548 eV. The edge is where the cross-section first reaches 0.25 Mb, the mean energy is weighted by it, and a peak is a maximum that stands out by 3% of the highest. An initial-state shift is the depth of r²SCAN's 1s level with no hole, less the mean in the perfect cell. For that, the levels of the half of the atoms that lie furthest from the defect are aligned with the perfect cell's. The O is the hydroxyl's, or at a vacancy the one within 4 Å whose level the vacancy changes most, up or down. It's compared with the O at the same site of the perfect film. A film's spectrum would be the mean over all its O. The initial-state shifts aren't corrected for the charged defect's periodic images or background. In, Ga and Zn count as bonded to O within 2.65, 2.35 and 2.5 Å, and to H within 2.45, 2.2 and 2.25, and H to O within 1.3.", "film's_making": "The film is modelled by 7 cubic, periodic and stoichiometric cells of 161 atoms, with no surface and no hydrogen of their own. A learned potential cooled each from a melt, at 10 K/ps from 1,900 to 700 K, at no pressure. 1 more of this film's cells was dropped for beginning to crystallise. r²SCAN relaxed the cells to zero pressure, though a cube keeps a shear stress of about 1 GPa, and aged them: it put a vacancy (neutral, and +2) or a proton at each O, or a hydride beside each metal atom, relaxed, undid that and relaxed again, and kept any form that was over 0.04 eV lower with no O–O or metal–metal bond. A wider search can still find lower ones. A sputtered or ALD film isn't made so, and its structure may differ.", "known_errors": "At three sites in r²SCAN with a whole hole, a 3×3×3 mesh in place of the four k-points changed the cross-section by 1% on average, and moved the edge and peaks by at most 0.1 eV, though a faint peak can come or go. No larger cell was tried, and no second code has repeated a spectrum.", "lab_check": "Six measured peaks of crystalline β-Ga₂O₃, In₂O₃ and Mg(OH)₂ were compared with our nearest ones. On the scale that we had fixed beforehand, from the highest peaks of ZnO and MgO, r²SCAN's with a whole hole were 1.0 eV off on average, or 30% of the peaks' spacing, which misses our bar of 15%. That matched different peaks of MgO, so after seeing the spectra we set the scale here on ZnO alone. On it the miss is 0.5 eV (15%) with a whole hole in either functional, which is no fresh test. Half a hole does as well on the oxides, but gives no separate first peak in the hydroxide. The heights weren't checked, and we found no measured spectrum of a film like these or of a defect.", "series": "O K edges: oxygen vacancies in amorphous In–Ga–Zn oxide (In:Ga:Zn = 2:1:2)", "cell": {"name": "cell 4, site 93", "atoms_with_no_defect": "In28 Ga14 Zn28 O91", "side_Å": 12.72, "film's_density_g/cm³": 6.03}, "charge": "+2", "metals_about_the_vacant_site_in_the_perfect_film": "InZn3", "atoms_within_4_Å_of_the_defect_or_described_below,_by_their_numbers_in_this_cell,_xyz_in_Å": "the vacant site: 0.00 0.00 0.00; Zn 43: 1.23 -0.64 1.09; Zn 68: -0.86 2.51 -0.03; O 81: -1.23 -2.07 1.38; O 107: -1.96 -1.05 -1.69; O 77: 2.85 -0.42 0.01; O 85: -2.48 1.61 -0.09; O 99: 1.76 0.66 2.43; In 19: -0.71 -2.67 -1.48; O 140: -0.04 0.62 -3.10; O 70: 1.65 2.49 -1.58; O 146: 0.40 3.16 1.15; O 114: 1.59 -2.15 2.17; Zn 42: -1.52 -0.99 2.97; O 75: 0.71 -3.45 -0.25; O 83: -2.21 0.76 2.65; Ga 31: -1.75 -0.02 -3.15; Zn 45: -3.54 0.69 1.24", "about_this_form": ["The perfect film here is a lower form of the cell, to which the search for this defect led.", "The film doesn't go back once this defect is undone, so its changes include a lasting rearrangement."], "O": "atom 83", "is": "the most changed O within 4 Å", "neighbours_(and_how_many_O_each_metal_has)": "Ga at 1.80 Å (4 O), Zn at 1.91 Å (4 O), Zn at 1.94 Å (4 O)", "from_the_defect_Å": 3.54, "in_the_perfect_film": "Ga at 1.87 Å (4 O), Zn at 1.94 Å (4 O), Zn at 2.06 Å (4 O), Zn at 2.09 Å (4 O)", "moved_from_there_Å": 0.18, "initial-state_shift_in_r²SCAN_eV": -0.36, "of_which_the_change_from_the_perfect_film_eV": -1.21, "absorption_in_the_perfect_film": {"cross-section_in_Mb_at_every_0.5_eV_from_528_eV": {"r²SCAN, whole hole": "0.00 0.00 0.00 0.00 0.00 0.00 0.00 0.02 0.06 0.17 0.36 0.62 0.92 1.16 1.27 1.26 1.13 1.11 1.08 0.89 0.71 0.61 0.51 0.44 0.43 0.43 0.45 0.48 0.49 0.49 0.45 0.38 0.35 0.31 0.26 0.24 0.24 0.29 0.35 0.37 0.36", "r²SCAN, half a hole": "0.00 0.00 0.00 0.00 0.00 0.00 0.01 0.05 0.11 0.20 0.33 0.49 0.67 0.91 1.19 1.26 1.24 1.33 1.37 1.24 1.07 0.87 0.68 0.60 0.58 0.58 0.60 0.61 0.64 0.63 0.55 0.50 0.43 0.35 0.29 0.28 0.31 0.37 0.39 0.40 0.38", "LAK, whole hole": "0.00 0.00 0.00 0.00 0.00 0.00 0.00 0.02 0.08 0.21 0.42 0.69 0.96 1.13 1.21 1.19 1.06 1.07 1.04 0.85 0.67 0.56 0.48 0.42 0.41 0.41 0.44 0.46 0.47 0.47 0.44 0.38 0.33 0.29 0.25 0.23 0.24 0.29 0.35 0.37 0.35"}, "peaks_in_eV_(and_Mb)": {"r²SCAN, whole hole": "535.2 (1.29), 542.2 (0.49)", "r²SCAN, half a hole": "536.8 (1.38), 542.2 (0.65)", "LAK, whole hole": "535.2 (1.22), 536.7 (1.09), 542.3 (0.47)"}, "edge_eV": {"r²SCAN, whole hole": 532.73, "r²SCAN, half a hole": 532.71, "LAK, whole hole": 532.61}, "mean_energy_eV": {"r²SCAN, whole hole": 538.5, "r²SCAN, half a hole": 538.86, "LAK, whole hole": 538.45}}, "absorption_with_the_defect": {"cross-section_in_Mb_at_every_0.5_eV_from_528_eV": {"r²SCAN, whole hole": "0.00 0.00 0.00 0.00 0.00 0.02 0.06 0.13 0.24 0.35 0.47 0.64 0.80 0.96 1.02 1.01 1.03 0.93 0.82 0.81 0.72 0.58 0.50 0.49 0.47 0.45 0.48 0.55 0.61 0.58 0.47 0.38 0.31 0.30 0.31 0.33 0.35 0.35 0.38 0.37 0.35", "r²SCAN, half a hole": "0.00 0.00 0.00 0.00 0.02 0.05 0.10 0.16 0.23 0.30 0.37 0.49 0.65 0.83 0.91 1.06 1.18 1.12 1.07 1.02 0.88 0.76 0.70 0.66 0.59 0.56 0.62 0.71 0.74 0.72 0.62 0.47 0.40 0.38 0.39 0.39 0.38 0.42 0.42 0.40 0.39", "LAK, whole hole": "0.00 0.00 0.00 0.00 0.01 0.02 0.07 0.16 0.26 0.37 0.52 0.69 0.84 0.98 0.97 0.93 0.97 0.88 0.80 0.77 0.66 0.53 0.47 0.46 0.46 0.44 0.46 0.53 0.60 0.56 0.45 0.36 0.31 0.29 0.30 0.32 0.34 0.35 0.37 0.35 0.34"}, "peaks_in_eV_(and_Mb)": {"r²SCAN, whole hole": "535.9 (1.03), 542.1 (0.61)", "r²SCAN, half a hole": "536.0 (1.18), 542.1 (0.74)", "LAK, whole hole": "534.7 (1.00), 535.9 (0.97), 542.1 (0.60)"}, "edge_eV": {"r²SCAN, whole hole": 532.05, "r²SCAN, half a hole": 532.13, "LAK, whole hole": 531.93}, "mean_energy_eV": {"r²SCAN, whole hole": 538.68, "r²SCAN, half a hole": 539.04, "LAK, whole hole": 538.59}}, "change_from_the_perfect_film_eV": {"edge": {"r²SCAN, whole hole": -0.67, "r²SCAN, half a hole": -0.58, "LAK, whole hole": -0.68}, "mean energy": {"r²SCAN, whole hole": 0.18, "r²SCAN, half a hole": 0.18, "LAK, whole hole": 0.15}}, "run_times": ["r²SCAN ground state, with core levels and field gradients, in VASP, 2 runs (160 to 161 atoms): 605 to 649 s each on 16 vCPUs (AMD EPYC, Intel Xeon).", "r²SCAN single point with a core hole, and its absorption at that density, in VASP, 2 runs (160 to 161 atoms): 1,265 to 1,936 s each on 16 vCPUs (AMD EPYC, Intel Xeon).", "r²SCAN single point with half a core hole, and its absorption at that density, in VASP, 2 runs (160 to 161 atoms): 1,830 to 1,938 s each on 16 vCPUs (AMD EPYC, Intel Xeon).", "LAK single point with a core hole, and its absorption at that density, in VASP, 2 runs (160 to 161 atoms): 2,019 to 2,158 s each on 16 vCPUs (AMD EPYC, Intel Xeon).", "LAK ground state, with core levels and field gradients, in VASP, 2 runs (160 to 161 atoms): 638 to 742 s each on 16 vCPUs (AMD EPYC, Intel Xeon)."]}